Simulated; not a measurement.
{"formula": "Na3LiTh2Se6", "space_group": "C2/m", "property": "orbital make-up of the electronic states", "method": {"name": "r²SCAN+rVV10, with Löwdin's projections of the states", "program": "our DFT code", "known_error": "In our tests on 61 crystals, our DFT code and VASP agreed within 0.05 eV on a centre and 1 point on a share nine times in ten, but another choice of orbitals often changes a share by 10 to 60% of itself, and typically moves a centre by 0.1 eV, or by 0.3 for an early metal's d and 0.7 for a metal's p."}, "notes": ["Our DFT code projects the states on free atoms' orbitals, made orthogonal by Löwdin's method, and our own script averages over energy, so counts and shares are approximate.", "A shell's centre is the mean energy of the middle 80% of its filled states, over all its element's atoms, and its marks are the means around their 10% and 90% points. Its count includes its share of the bonds, so a formally empty shell has one too.", "Energies are from the valence-band top, and states are counted down to −12 eV, or −17 for Th 6d and Se 4p. A shell may have gaps between its marks, so its centre is a mean and needn't be a level. Weight in a distant band can pull a mark far out, and the centre too.", "The shares of the highest filled and the lowest empty state are means over any states that are degenerate with them. Those within 0.3 eV can differ, since a flatter band nearby can outweigh that state.", "In reality the 5f states of Th are much changed by spin–orbit coupling and by correlation, which are left out, so their figures are only a rough guide.", "The rest of the states lies in shells that aren't named, such as most elements' outer s, or in no orbital, as between the atoms. Most metals' empty p shells aren't projected on, so their neighbours' counts and shares take in part of that weight.", "The d shell of Th is wide enough to take in part of the neighbours' states, so its weight in the filled states can be too high.", "The f shell of Th is empty in the free atom, so its count is mixed in from other states, and its weight in the filled states depends much on the projection.", "r²SCAN puts the empty f levels of Th too low, so their share of the lowest empty states can be too high.", "These states are calculated without spin–orbit coupling, which would split Se 4p, Th 5f and Th 6d.", "The remaining notes are on the crystal's structure and ground state.", "The gap in r²SCAN+rVV10 is typically 20 to 30% too narrow, by our tests."], "structure": {"cell": {"a": 7.294, "b": 12.621, "c": 7.254, "beta": 109.54}, "sites": [["Na", "2a", 0, 0, 0], ["Na", "4g", 0, 0.3368, 0], ["Li", "2d", 0, 0.5, 0.5], ["Th", "4h", 0, 0.1671, 0.5], ["Se", "4i", 0.2407, 0, 0.7367], ["Se", "8j", 0.2478, 0.3311, 0.7362]], "relaxed_in": "r²SCAN+rVV10", "starting_structure": "a calculated one from the Alexandria database"}, "values": {"filled_shells": {"Th 6d": {"electrons_per_atom": 2.3, "centre_eV": null, "lower_mark_eV": null, "upper_mark_eV": -0.8}, "Th 5f": {"electrons_per_atom": 0.6, "centre_eV": -0.69, "lower_mark_eV": -3.6, "upper_mark_eV": -0.1}, "Se 4p": {"electrons_per_atom": 4.8, "centre_eV": -1.18, "lower_mark_eV": -2.4, "upper_mark_eV": -0.2}}, "shares_within_0.3_eV_of_the_valence_band_top_percent": {"Se 4p": 89, "Th 5f": 7, "Th 6d": 2, "the rest": 2}, "shares_within_0.3_eV_of_the_conduction_band_bottom_percent": {"Th 6d": 62, "Th 5f": 18, "Se 4p": 9, "the rest": 11}, "shares_of_the_highest_filled_state_percent": {"Se 4p": 89, "Th 5f": 9, "Th 6d": 1, "the rest": 1}, "shares_of_the_lowest_empty_state_percent": {"Th 6d": 72, "Se 4p": 9, "Th 5f": 6, "the rest": 13}}, "ground_state": {"method": "r²SCAN+rVV10", "program": "our DFT code", "energy_above_hull_meV_per_atom": 9, "magnetic_order": "none"}, "notes_on_the_results": {"notes": ["Part of Th 6d lies far down, among the s bands, which pull its lower mark down to −11.1 eV, and can pull its centre too, which comes out at −2.71 eV, so neither is given as a value."]}, "run_times": {"this_property": ["Our DFT code, r²SCAN+rVV10 single point with density of states (12 atoms, 4×4×4 k-mesh, 648-point k-mesh for the density of states): 55 s on 16 vCPUs (Intel Xeon)."]}}